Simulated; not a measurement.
{"formula": "C8H16CoO12", "space_group": "P-1", "property": "surface energy and band edges", "of": {"face": "(1 1 -1)", "terminations": ["H (out of CH6O3), with H (out of C2H2O) at 0.47 Å, O (out of HO) at 0.67 Å, H (out of HO) at 1.09 Å, H3O (out of CH6O3) at 1.87 Å, half a plane of O at 2.12 Å and H at 2.31 Å beneath it as cut", "half a plane of O, with CH3O2 (out of CH6O3) at 0.24 Å, C2H2O at 0.77 Å, O (out of HO) at 0.96 Å, C2H2 at 1.20 Å, H (out of HO) at 1.39 Å, C2HO (out of C2H2O) at 1.63 Å, CH5O3 (out of CH6O3) at 2.17 Å and 2 O at 2.41 Å beneath it as cut"]}, "method": {"name": "r²SCAN+U+rVV10 (U = 2.3 eV on Co) on a slab", "program": "dft"}, "notes": ["The cut isn't flat, but goes round some atoms.", "The cut breaks 0.8 Co–O (2.08 Å) bonds per nm², besides 8.0 H···O (1.67 to 2.09 Å) hydrogen bonds, for the two new faces together.", "The slab's two sides differ, so its energy and stress are their means, and any pair of numbers is in the order of the terminations.", "With a U, the d or f electrons at a face may have several states, and no other was sought.", "The slab is bare and stoichiometric. A learned potential (PET-OMat) chose its cut.", "The remaining notes are on the crystal's structure and ground state.", "In our tests on oxides, the gap in r²SCAN with a U missed measured ones by 0.5 eV on average, and was about as often too wide as too narrow.", "r²SCAN+U+rVV10 can choose the wrong magnetic order, or give one to a crystal that really has none."], "caution": "Some of these results are doubtful; see the notes after them.", "structure": {"cell": {"a": 6.619, "b": 8.53, "c": 12.213, "alpha": 87.95, "beta": 85.75, "gamma": 71.15}, "sites": [["Co", "2i", 0.0309, 0.4971, 0.2042], ["H", "2i", 0.1199, 0.7322, 0.8885], ["H", "2i", 0.1235, 0.2019, 0.1446], ["H", "2i", 0.1013, 0.3125, 0.9742], ["H", "2i", 0.1305, 0.2136, 0.8625], ["H", "2i", 0.1702, 0.6954, 0.4907], ["H", "2i", 0.1708, 0.9125, 0.7365], ["H", "2i", 0.2533, 0.6119, 0.6915], ["H", "2i", 0.2737, 0.4446, 0.6356], ["H", "2i", 0.2612, 0.3742, 0.4302], ["H", "2i", 0.4235, 0.8529, 0.8648], ["H", "2i", 0.3345, 0.6055, 0.1228], ["H", "2i", 0.3646, 0.8847, 0.162], ["H", "2i", 0.3685, 0.7966, 0.9835], ["H", "2i", 0.4255, 0.4113, 0.1074], ["H", "2i", 0.4307, 0.2555, 0.8826], ["H", "2i", 0.5002, 0.8398, 0.3355], ["C", "2i", 0.002, 0.0847, 0.5951], ["C", "2i", 0.0086, 0.1756, 0.695], ["C", "2i", 0.0955, 0.8284, 0.4956], ["C", "2i", 0.0976, 0.9114, 0.5907], ["C", "2i", 0.3116, 0.1669, 0.305], ["C", "2i", 0.4092, 0.0822, 0.405], ["C", "2i", 0.4086, 0.1727, 0.4996], ["C", "2i", 0.5013, 0.9104, 0.4073], ["O", "2i", 0.0138, 0.2952, 0.1094], ["O", "2i", 0.0625, 0.6693, 0.308], ["O", "2i", 0.0889, 0.09, 0.7789], ["O", "2i", 0.1575, 0.3095, 0.897], ["O", "2i", 0.2183, 0.3229, 0.3107], ["O", "2i", 0.1948, 0.8255, 0.678], ["O", "2i", 0.2536, 0.4984, 0.7067], ["O", "2i", 0.295, 0.5078, 0.1059], ["O", "2i", 0.3232, 0.0867, 0.2181], ["O", "2i", 0.3234, 0.3399, 0.5027], ["O", "2i", 0.3629, 0.7762, 0.9045], ["O", "2i", 0.4117, 0.7845, 0.1178]], "relaxed_in": "r²SCAN+U+rVV10 (U = 2.3 eV on Co)", "starting_structure": "a measured one from the Crystallography Open Database", "slab": {"atoms": 222, "thickness_A": 15.6, "surface_cell": {"a": 8.95, "b": 14.32, "gamma": 102.6}}}, "values": {"mean_surface_energy_J_per_m2": null, "ionisation_energy_eV": null, "electron_affinity_eV": null}, "ground_state": {"method": "r²SCAN+U+rVV10", "program": "dft", "energy_above_hull_meV_per_atom": 83, "magnetic_order": "antiferromagnetic", "kind_of_order_is_decided_in_this_method": false}, "notes_on_the_results": {"notes": ["Those differ slightly, which adds to the error of any difference between the runs, and can by itself fail a check.", "As cut, the slab has an electric field inside, from a polar cut or from charge that passes between its sides, and it wasn't relaxed. Another termination of this face needn't have one. Such a field tilts a slab's levels, and makes its energy depend on its thickness. So its figures are unreliable, and none is given as a value.", "The remaining notes are on the crystal's structure and ground state.", "Its volume ends 7% smaller than in the measured structure from which it began. The calculation leaves out thermal and zero-point expansion.", "The magnetic order is undecided, since the lowest states are too close to rank with confidence."], "on_the_method": {"known_error": "None applies, since it gives no value."}}, "run_times": {"this_property": ["The learned potential PET-OMat, first guess at the structure, which DFT may not use (74 atoms): 44 s on 4 vCPUs (AMD EPYC).", "The learned potential PET-OMat, screening and relaxations of candidate slabs, 10 runs: from 7 s (at most 96 atoms) to 29 min (at most 200 atoms, 9 faces) on 16 vCPUs, summing to 84 min.", "r²SCAN+U+rVV10 relaxation in a fixed cell, 3 runs (spin-polarised): from 94 s (74 atoms, 6 k-points, cell with vacuum, 8 steps) to 2.0 min (148 atoms, 6 k-points, cell with vacuum, 7 steps) on 16 vCPUs (AMD EPYC), summing to 5.6 min.", "r²SCAN+U+rVV10 single point, 18 runs (spin-polarised): from 19 s (74 atoms, 4 k-points, cell with vacuum) to 15 min (74 atoms, 336 k-points) on 16 vCPUs, summing to 98 min.", "r²SCAN+U+rVV10 single point, 5 runs (222 atoms, spin-polarised, cell with vacuum): from 19 min to 69 min (both of those: 28 k-points) on 32 vCPUs, summing to 3.3 h.", "r²SCAN+U+rVV10 single point with band energies, 2 runs (spin-polarised): 31 s (74 atoms, 18 k-points, bands at 1 k-point) and 4.3 min (148 atoms, 12 k-points, bands at 20 k-points, cell with vacuum) on 16 vCPUs (AMD EPYC).", "HSE06 single point with band energies (74 atoms, 18 k-points, bands at 3 k-points, spin-polarised): 2.7 min on 32 vCPUs (Intel Xeon).", "HSE06 single point (74 atoms, 4 k-points, spin-polarised, cell with vacuum): 1.7 min on 16 vCPUs (AMD EPYC).", "r²SCAN+U+rVV10 single point, with its SCF unconverged, 2 runs (222 atoms, spin-polarised, cell with vacuum): 25 min (6 k-points) and 5.0 h (35 k-points) on 32 vCPUs (Intel Xeon).", "r²SCAN+U+rVV10 single point, out of memory (222 atoms, 35 k-points, spin-polarised, cell with vacuum): 64 s on 32 vCPUs (Intel Xeon).", "r²SCAN+U+rVV10 single point, 3 runs (222 atoms, spin-polarised, cell with vacuum): from 79 min (6 k-points) to 3.0 h (35 k-points) on 32 vCPUs, summing to 6.5 h.", "Together these used 540 vCPU-hours.", "These runs were for 8 cuts of its faces together."]}}